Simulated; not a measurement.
{"formula": "Rb3Pb2SnCl9", "space_group": "P-3m1", "property": "Bader charges", "method": {"name": "r²SCAN+rVV10, with Bader's analysis of the density", "program": "our DFT code", "known_error": "In our tests on over 100 crystals, our DFT code's and VASP's mean charges of an element differed by 0.01 e in the median, and by about 0.3 e at most, in perchlorates, where our DFT code's match a calculation with all the electrons."}, "notes": ["A Bader charge is not an oxidation state: in a salt it's usually smaller, and in an alloy it also counts how the atoms share the space.", "Our own script averages the atoms' charges, and gives any maximum of the density on a bond between two like atoms of a non-metal or metalloid to those atoms.", "The values leave out spin–orbit coupling.", "The remaining notes are on the crystal's structure and ground state.", "Without spin–orbit coupling, the gap in r²SCAN+rVV10 of a compound of Pb, Bi or Po can be far wider than the real one, as it is in PbTe and Bi₂Te₃.", "With spin–orbit coupling a gap in r²SCAN+rVV10 is usually too narrow, so it needn't be nearer the real one than the gap without."], "caution": "The crystal's structure or ground state is in some doubt; see the notes after the results.", "values": {"mean_charges_e": {"Rb": 0.91, "Pb": 1.3, "Sn": 1.37, "Cl": -0.75}, "mean_basin_volumes_Å3": {"Rb": 33.7, "Pb": 22.8, "Sn": 20.8, "Cl": 37.2}}, "structure": {"cell": {"a": 7.867, "c": 9.748}, "sites": [["Rb", "1a", 0, 0, 0], ["Rb", "2d", "1/3", "2/3", 0.2848], ["Pb", "2d", "1/3", "2/3", 0.8252], ["Sn", "1b", 0, 0, 0.5], ["Cl", "3e", 0.5, 0, 0], ["Cl", "6i", 0.1595, 0.8405, 0.6743]], "relaxed_in": "r²SCAN+rVV10", "starting_structure": "a calculated one from the Alexandria database"}, "ground_state": {"method": "r²SCAN+rVV10", "program": "our DFT code", "energy_above_hull_meV_per_atom": 87, "magnetic_order": "none"}, "notes_on_the_results": {"notes": ["The basins leave out 4% of the cell, where the density is under 0.001 electrons per bohr³.", "The remaining notes are on the crystal's structure and ground state.", "The crystal's relaxation moved far from the starting structure."]}, "run_times": {"this_property": ["Our DFT code, r²SCAN+rVV10 single point with Bader charges (15 atoms, 100 k-points): 47 s on 4 vCPUs (Intel Xeon)."]}}